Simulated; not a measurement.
{"material": "amorphous SiO₂/largely crystalline HfO₂ with an oxide layer of 75% Th and 25% Ba", "family": "dipole layers between amorphous silica and largely crystalline hafnia", "design": {"dopant": "Th", "codopant": "Ba", "share": 25}, "added_cations_1e14_per_cm2": {"Ba": 1.81, "Th": 5.44}, "method": "Learned potentials made this structure. NEP89 quenched the two films, and PET-MAD relaxed them, and then, with every mass set to 25 u, melted the middle of the stack at 5000 K, held it at 3200 K for 4.5 ps, cooled it to 1400 K in 9 ps and then to 100 K, and relaxed it. r²SCAN at 500 eV (PAW, Γ point, dipole correction) then relaxed it for up to 12 steps, towards 0.12 eV/Å. Atoms tagged 0 stayed where the potentials put them, and those tagged 2 moved as one body. The undoped stacks' and crystalline oxides' values were calculated beforehand in the DFT code, with the same PAW files. A threshold shift is the vacuum step of a blank, which is the same stack with a layer of HfO₂, less this stack's.", "check_against_measurements": "This method missed its check: for six elements, differences between mean shifts were 0.32 V off, where 0.25 was allowed and predicting no change gives 0.44. That supports a large change's direction, and not its size. The other quantities are unchecked. No measured shift was compared for Ba. No measured shift was compared for Th.", "limits": "There is no silicon channel, gate metal or fixed charge, and the layer was put at the interface by hand. The potentials have no explicit long-range electrostatics. PET-MAD's energies favour large dipoles more than r²SCAN's do, so it probably exaggerates differences between layers. The slab's free faces can set its gap. The melt's height is fixed by an assumed volume for each oxide, which the added thickness mostly repeats.", "note": "This is one small glass. Its step scatters from glass to glass by 0.6 to 1.2 V, depending on the layer, so only the mean of many is a prediction. A state's shares are as the DFT code divides it among the atoms, and another division would give other shares.", "zero_of_the_shifts": "The blank only adds HfO₂ to HfO₂, which should shift nothing, yet its vacuum step lies 0.26 ± 0.05 V from that of the stack with no layer, for an unknown cause. So the zero of these shifts is unsure by about that much, and those from the blank were mostly more negative than the measured ones.", "threshold_shift_of_all_cells_V": {"mean": -0.793, "standard_error": 0.072, "cells": 128, "mean_from_the_stack_with_no_layer": -0.529}, "r2SCAN": {"vacuum_step_hafnia_less_silica_eV": -0.74, "slab_gap_eV": 4.299, "highest_filled_state_shares": {"O": 0.95, "Si": 0.0, "Hf": 0.03, "Th": 0.01, "Ba": 0.0}, "lowest_empty_state_shares": {"O": 0.39, "Si": 0.0, "Hf": 0.61, "Th": 0.0, "Ba": 0.0}, "threshold_shift_V": -1.204, "largest_force_left_eV_per_angstrom": 0.449, "dopants": {"Ba": {"effective_coordination_number": 5.55, "oxygen_bond_angstrom": 2.677, "share_of_its_oxygens_on_Si": 0.83, "share_of_its_oxygens_on_Hf": 0.25}, "Th": {"effective_coordination_number": 6.0, "oxygen_bond_angstrom": 2.354, "share_of_its_oxygens_on_Si": 0.52, "share_of_its_oxygens_on_Hf": 0.37}}, "Si_O_Si_bridges": 39, "oxygens_on_one_Si": 18, "O_O_bonds": 0}, "structure_from_the_learned_potentials": {"cell_angstrom": [10.5, 10.5, 30.0], "elements": "O O O O O Si Si O Si Si Si Si O O O O O O Si O O O Si O Si Si O Si Si O O O O O O Si O O O O Si O O O O Si Si Si O O O Si Si Si O O O O O O O Si O O O Si O O Si Si O O Hf Hf O Hf Hf O Hf O O O O O Hf O O O O Hf O O Hf Hf Hf Hf Hf O Hf O O Hf Hf O O O O O O O O Hf O O Hf O Hf O O O O O Hf O O Hf O O O O O Hf O O O O Hf O Hf O O O Hf O Th O O O O Th Th O O Th O O Th Th Ba O O O O Ba O O", "tags": "1110001010101101001111000100110001011100111010110101001111011100011100002121211222111211111221211111222121112222222222212111111221222111211212221111111111111111111111", "positions_angstrom": [[7.49, 0.821, 9.926], [1.722, 7.438, 10.274], [2.734, 4.726, 10.233], [3.056, 2.138, 5.456], [9.836, 2.84, 7.748], [6.588, 8.017, 8.705], [9.322, 9.856, 12.143], [6.633, 6.939, 7.501], [2.969, 8.246, 9.592], [5.746, 5.693, 7.013], [4.187, 4.287, 10.983], [9.728, 3.36, 6.194], [9.044, 8.991, 13.434], [5.382, 5.712, 14.618], [7.892, 8.933, 8.55], [2.776, 0.561, 11.18], [4.562, 0.267, 6.623], [6.863, 2.815, 7.688], [6.212, 6.567, 11.512], [1.165, 2.257, 12.417], [6.989, 2.637, 11.872], [6.69, 7.296, 10.126], [1.737, 2.535, 6.289], [1.404, 1.349, 7.365], [3.181, 6.99, 6.868], [1.5, 5.808, 10.107], [0.522, 5.616, 8.697], [4.098, 9.515, 7.489], [0.826, 5.678, 13.101], [3.79, 9.682, 13.267], [2.936, 9.624, 8.641], [5.341, 8.984, 8.379], [10.031, 4.957, 6.319], [0.345, 10.416, 12.053], [1.696, 6.51, 6.467], [1.252, 1.052, 11.35], [3.909, 8.716, 10.823], [9.208, 0.396, 16.992], [3.284, 7.019, 8.503], [5.412, 4.876, 8.374], [4.007, 10.095, 11.737], [0.562, 1.608, 9.916], [5.242, 10.008, 17.338], [1.871, 3.975, 7.058], [4.869, 5.763, 11.073], [6.883, 3.196, 6.094], [0.658, 2.62, 13.946], [8.125, 4.252, 16.358], [3.531, 8.483, 6.367], [0.424, 4.204, 13.7], [0.426, 2.668, 5.333], [4.337, 8.645, 17.308], [5.512, 3.273, 8.488], [0.095, 1.511, 8.321], [7.297, 5.521, 12.128], [5.886, 7.662, 12.635], [6.804, 8.768, 15.077], [0.578, 5.457, 11.414], [6.562, 4.777, 5.964], [5.44, 0.365, 11.537], [9.148, 9.394, 10.601], [8.496, 10.165, 9.338], [9.449, 0.382, 8.223], [4.343, 6.039, 6.288], [8.344, 2.953, 5.486], [6.884, 1.098, 11.452], [5.055, 3.177, 10.043], [5.138, 7.264, 17.282], [0.892, 5.282, 7.159], [4.426, 1.811, 6.246], [4.299, 2.592, 7.67], [5.72, 2.302, 5.398], [7.33, 1.846, 24.237], [0.328, 3.028, 20.507], [2.077, 0.702, 24.656], [2.25, 5.463, 19.226], [3.829, 1.853, 24.236], [3.891, 1.198, 19.01], [9.033, 0.377, 19.152], [2.074, 5.956, 24.664], [0.326, 3.106, 22.657], [9.077, 8.396, 24.605], [5.496, 9.202, 20.76], [9.108, 6.977, 20.901], [3.885, 2.819, 20.515], [5.581, 0.702, 24.659], [7.098, 6.655, 19.43], [2.292, 6.269, 13.405], [0.358, 4.536, 19.128], [7.307, 2.894, 20.533], [7.541, 4.143, 19.0], [0.324, 5.631, 22.849], [3.824, 7.106, 24.234], [2.023, 0.387, 19.162], [9.077, 9.764, 23.127], [7.47, 8.21, 20.553], [0.212, 8.18, 20.517], [5.614, 1.616, 20.796], [0.16, 1.745, 16.633], [2.146, 4.246, 21.025], [9.074, 5.954, 24.667], [0.326, 1.849, 24.237], [5.578, 9.767, 23.131], [6.313, 1.566, 14.637], [5.576, 5.958, 24.663], [2.094, 9.557, 20.921], [9.078, 4.286, 21.014], [2.014, 1.783, 20.643], [7.329, 0.381, 22.839], [5.576, 3.144, 24.611], [9.078, 3.141, 24.619], [2.076, 9.77, 23.128], [2.073, 8.397, 24.6], [0.326, 8.357, 22.647], [7.327, 7.103, 24.236], [0.326, 0.384, 22.841], [9.076, 4.513, 23.144], [7.336, 3.104, 22.658], [5.573, 8.398, 24.606], [1.669, 0.285, 17.081], [3.827, 8.358, 22.648], [9.129, 1.766, 20.631], [9.002, 5.608, 19.287], [6.53, 3.846, 16.494], [10.279, 7.168, 18.736], [5.745, 0.258, 19.222], [4.153, 6.432, 19.729], [7.331, 8.353, 22.649], [3.826, 5.63, 22.851], [7.272, 1.498, 18.886], [3.83, 0.384, 22.843], [5.577, 4.518, 23.141], [2.078, 3.144, 24.611], [9.905, 1.69, 14.488], [5.574, 4.149, 20.918], [9.317, 3.233, 16.751], [0.325, 7.105, 24.233], [1.859, 6.994, 20.574], [3.61, 8.105, 20.56], [9.075, 0.697, 24.657], [0.31, 9.608, 19.017], [7.328, 5.63, 22.85], [2.074, 4.517, 23.14], [3.828, 3.106, 22.654], [0.902, 8.236, 17.044], [9.606, 8.212, 15.927], [9.096, 9.568, 20.968], [8.083, 0.447, 12.399], [3.668, 4.0, 18.835], [6.143, 3.752, 13.867], [7.905, 0.08, 15.022], [3.333, 8.941, 18.657], [1.648, 2.383, 15.212], [8.244, 7.024, 14.638], [8.369, 5.715, 17.073], [4.241, 3.666, 12.461], [4.17, 7.402, 14.087], [5.658, 5.295, 18.283], [3.772, 0.8, 15.415], [7.479, 9.502, 19.03], [0.346, 1.745, 18.739], [2.098, 6.448, 17.507], [8.16, 4.578, 14.719], [8.947, 4.007, 10.967], [3.36, 8.667, 15.982], [10.132, 6.593, 13.594]]}, "structure_after_r2SCAN": {"cell_angstrom": [10.5, 10.5, 30.0], "elements": "O O O O O Si Si O Si Si Si Si O O O O O O Si O O O Si O Si Si O Si Si O O O O O O Si O O O O Si O O O O Si Si Si O O O Si Si Si O O O O O O O Si O O O Si O O Si Si O O Hf Hf O Hf Hf O Hf O O O O O Hf O O O O Hf O O Hf Hf Hf Hf Hf O Hf O O Hf Hf O O O O O O O O Hf O O Hf O Hf O O O O O Hf O O Hf O O O O O Hf O O O O Hf O Hf O O O Hf O Th O O O O Th Th O O Th O O Th Th Ba O O O O Ba O O", "tags": "1110001010101101001111000100110001011100111010110101001111011100011100002121211222111211111221211111222121112222222222212111111221222111211212221111111111111111111111", "positions_angstrom": [[7.442, 0.82, 9.854], [1.627, 7.548, 10.186], [2.629, 4.852, 10.296], [3.056, 2.138, 5.456], [9.836, 2.84, 7.748], [6.588, 8.017, 8.705], [9.249, 9.872, 12.092], [6.633, 6.939, 7.501], [2.941, 8.248, 9.558], [5.746, 5.693, 7.013], [4.052, 4.243, 10.964], [9.728, 3.36, 6.194], [8.796, 8.822, 13.188], [5.56, 5.68, 14.364], [7.892, 8.933, 8.55], [2.71, 0.458, 11.133], [4.562, 0.267, 6.623], [6.863, 2.815, 7.688], [6.283, 6.486, 11.44], [1.232, 2.302, 12.326], [6.835, 2.622, 11.761], [6.641, 7.232, 10.06], [1.737, 2.535, 6.289], [1.404, 1.349, 7.365], [3.181, 6.99, 6.868], [1.377, 5.919, 10.141], [0.522, 5.616, 8.697], [4.098, 9.515, 7.489], [0.831, 5.85, 13.171], [3.806, 9.655, 13.184], [2.936, 9.624, 8.641], [5.341, 8.984, 8.379], [10.031, 4.957, 6.319], [0.272, 10.466, 12.15], [1.696, 6.51, 6.467], [1.221, 1.017, 11.346], [3.912, 8.636, 10.788], [8.848, 0.453, 16.596], [3.284, 7.019, 8.503], [5.412, 4.876, 8.374], [3.982, 10.038, 11.654], [0.532, 1.575, 9.92], [4.863, 9.882, 16.928], [1.871, 3.975, 7.058], [4.961, 5.577, 11.186], [6.883, 3.196, 6.094], [0.652, 2.754, 13.801], [7.846, 4.112, 16.013], [3.531, 8.483, 6.367], [0.336, 4.304, 13.488], [0.426, 2.668, 5.333], [3.847, 8.599, 16.89], [5.512, 3.273, 8.488], [0.095, 1.511, 8.321], [7.516, 5.614, 12.014], [5.994, 7.619, 12.522], [6.301, 8.468, 14.845], [0.437, 5.767, 11.484], [6.562, 4.777, 5.964], [5.393, 0.312, 11.389], [9.204, 9.468, 10.538], [8.48, 10.186, 9.299], [9.449, 0.382, 8.223], [4.343, 6.039, 6.288], [8.344, 2.953, 5.486], [6.814, 1.077, 11.362], [4.913, 3.164, 10.0], [4.579, 7.181, 16.666], [0.892, 5.282, 7.159], [4.426, 1.811, 6.246], [4.299, 2.592, 7.67], [5.72, 2.302, 5.398], [6.915, 1.791, 23.726], [-0.057, 2.975, 20.027], [1.662, 0.648, 24.146], [1.828, 5.42, 18.692], [3.415, 1.798, 23.726], [3.486, 1.152, 18.493], [8.649, 0.336, 18.699], [1.659, 5.901, 24.154], [-0.088, 3.051, 22.147], [8.662, 8.341, 24.095], [5.089, 9.151, 20.273], [8.692, 6.931, 20.383], [3.461, 2.775, 20.001], [5.167, 0.647, 24.149], [6.688, 6.642, 18.873], [2.362, 6.268, 13.316], [-0.037, 4.489, 18.659], [6.902, 2.847, 20.037], [7.127, 4.123, 18.527], [-0.09, 5.576, 22.339], [3.41, 7.051, 23.723], [1.614, 0.303, 18.71], [8.663, 9.709, 22.617], [7.059, 8.166, 20.037], [-0.191, 8.127, 19.986], [5.187, 1.573, 20.328], [-0.126, 1.751, 16.26], [1.757, 4.192, 20.506], [8.66, 5.899, 24.156], [-0.088, 1.794, 23.726], [5.164, 9.712, 22.62], [5.991, 1.342, 14.404], [5.162, 5.903, 24.153], [1.669, 9.481, 20.436], [8.671, 4.242, 20.513], [1.644, 1.714, 20.195], [6.915, 0.326, 22.328], [5.162, 3.089, 24.1], [8.663, 3.086, 24.109], [1.662, 9.715, 22.617], [1.659, 8.342, 24.089], [-0.089, 8.302, 22.136], [6.913, 7.048, 23.726], [-0.089, 0.329, 22.331], [8.662, 4.458, 22.634], [6.922, 3.049, 22.147], [5.158, 8.344, 24.095], [1.255, 0.228, 16.629], [3.413, 8.303, 22.137], [8.72, 1.731, 20.166], [8.616, 5.564, 18.808], [6.254, 3.672, 16.119], [9.901, 7.089, 18.217], [5.335, 0.216, 18.79], [3.758, 6.394, 19.194], [6.917, 8.298, 22.139], [3.411, 5.575, 22.34], [6.858, 1.449, 18.428], [3.416, 0.329, 22.333], [5.162, 4.463, 22.631], [1.664, 3.089, 24.101], [9.858, 1.846, 14.196], [5.156, 4.118, 20.39], [9.038, 3.215, 16.578], [-0.09, 7.05, 23.723], [1.45, 6.926, 20.068], [3.185, 8.017, 20.091], [8.661, 0.642, 24.147], [-0.103, 9.538, 18.503], [6.914, 5.575, 22.339], [1.659, 4.462, 22.63], [3.414, 3.051, 22.144], [0.385, 8.097, 16.397], [8.844, 8.33, 15.704], [8.689, 9.511, 20.466], [8.017, 0.476, 12.332], [3.27, 3.964, 18.296], [5.853, 3.518, 13.738], [7.485, -0.266, 14.914], [2.913, 8.888, 18.236], [1.539, 2.605, 15.133], [7.879, 6.796, 14.279], [7.995, 5.652, 16.581], [3.95, 3.514, 12.387], [4.244, 7.436, 14.029], [5.255, 5.246, 17.821], [3.433, 0.836, 15.19], [7.085, 9.47, 18.533], [-0.011, 1.672, 18.354], [1.663, 6.396, 16.982], [7.992, 4.292, 14.36], [9.128, 3.762, 11.443], [2.857, 8.714, 15.597], [10.345, 6.727, 14.118]]}, "run_times": ["melt and quench of 2 cells with the learned potential PET-MAD, 64 runs (166 atoms): 2,287 to 4,981 s each on 4 vCPUs (AMD EPYC, Intel Xeon).", "r²SCAN relaxation, 128 runs (166 atoms): 161 to 1,592 s each on 16 vCPUs (AMD EPYC, Intel Xeon).", "HSE06 single point, 4 runs (166 atoms): 442 to 631 s each on 16 vCPUs (AMD EPYC)."]}